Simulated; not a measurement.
{"formula": "TlBr", "space_group": "Pm-3m", "property": "the optical frequencies, with the atoms that move in each", "method": {"name": "lattice dynamics at Γ, starting from the crystal as relaxed in LDA", "program": "our DFT code", "run_in": "LDA", "as_run": ["Our DFT code calculated the vibrations at Γ by perturbation theory in LDA, for the relaxed crystal."], "in_general": "The harmonic frequencies at the zone centre of the primitive cell are calculated in the ground state's own method and magnetic order, for a metal or an insulator. They leave out the longitudinal shift, anharmonicity and the rest of the zone, so they can't show that a crystal is stable. Against 15 or more crystals' measurements, r²SCAN's and HSE06's highest frequency was typically 2 or 3% off, more if soft. Our DFT code gives the force constants, or VASP the forces on displaced atoms, from which our own scripts take them. The scripts impose the crystal's symmetry and the acoustic sum rule, and find the modes."}, "notes": ["Our DFT code calculated the vibrations at Γ by perturbation theory in LDA, for the relaxed crystal."], "values": {"lowest_optical_vibration_at_Γ_in_cm⁻¹": 47, "highest_vibration_at_Γ_without_the_longitudinal_shift_in_cm⁻¹": 47}, "structure": {"cell": {"a": 3.839}, "sites": [["Tl", "1a", 0, 0, 0], ["Br", "1b", 0.5, 0.5, 0.5]], "relaxed_in": "LDA", "starting_structure": "a measured one from the Crystallography Open Database"}, "notes_on_the_results": {"notes": ["Optical vibrations at Γ in cm⁻¹: 47 (×3). Its kinetic energy is 72% Br and 28% Tl. In a polar crystal these are the transverse frequencies.", "Each element's frequency in cm⁻¹, if one of its atoms moved in every primitive cell, all in step, with the other atoms held, as a root mean square over sites and directions: Tl 25 and Br 40. That leaves out the forces between an atom and its own copies, the nearest 3.8 Å away, so an atom that moved alone could be far faster. The root mean square of all the frequencies at Γ, with the three acoustic ones as zero, is 33 cm⁻¹."]}, "run_times": {"this_calculation": ["Our DFT code, LDA DFPT Γ-point phonons with their ground state, 2 runs (2 atoms): 4 s (500 k-points) and 7 s (1,458 k-points) on 4 vCPUs (Intel Xeon)."]}}